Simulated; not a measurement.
{"formula": "Ba2LaAg5S6", "space_group": "C2/m", "property": "point defect", "of": {"defect": "Ba on La's site"}, "method": {"name": "HSE06 supercell at one k-point, with the atoms held where r²SCAN left them after a search in PBEsol, and corrected for its size", "program": "VASP 6.6.1, with our DFT code for the band gap and the permittivities, and pydefect 0.10.1 for the correction"}, "notes": ["Charges from +1 to −1 were calculated, in a supercell of 56 atoms whose images lie 9.5 Å apart. There, at one mean-value k-point, away from Γ, VASP relaxed ten defect structures with PBEsol, and then, with r²SCAN, the best at each charge that the defect held. A relaxation stops, often at its first step in the second functional, once it is predicted to gain under 4 meV more in the first or 8 meV in the second, and that gain is counted. One that runs out of steps may have up to 50 meV left. The size correction (after Kumagai and Oba) uses a static permittivity of 13.2 to 14.9 by axis.", "Only the nearest neighbours are listed, so longer bonds may be left out.", "A shallow level's depth isn't the hybrid's own, since the model takes its mass and permittivity from the study in r²SCAN.", "The remaining notes are on the crystal's structure and ground state.", "r²SCAN puts Cu's and Ag's filled d levels too high, so such a compound's gap is typically 0.6 to 1.1 eV too narrow, and can close."], "caution": "Some of these results are doubtful; see the notes after them.", "values": {"host_band_gap_eV": 2.25, "stable_charges": [0, -1], "transition_levels": [{"charges": "0/-1", "above_valence_band_eV": 0.06, "below_conduction_band_eV": 2.19, "kind": "shallow acceptor"}]}, "structure": {"cell": {"a": 14.033, "b": 4.266, "c": 11.261, "beta": 94.75}, "sites": [["Ag", "2a", 0, 0, 0], ["Ag", "4i", 0.0195, 0, 0.2533], ["Ag", "4i", 0.3563, 0, 0.0358], ["Ba", "4i", 0.251, 0, 0.709], ["La", "2d", 0, 0.5, 0.5], ["S", "4i", 0.1322, 0, 0.4477], ["S", "4i", 0.1581, 0, 0.0996], ["S", "4i", 0.414, 0, 0.2574]], "relaxed_in": "r²SCAN", "starting_structure": "a measured one from the Crystallography Open Database"}, "ground_state": {"method": "r²SCAN", "program": "our DFT code", "energy_above_hull_meV_per_atom": 0, "magnetic_order": "none"}, "notes_on_the_results": {"notes": ["VASP then ran HSE06 on two of the defect's structures and on the perfect cell, with the atoms held. Those are the states that were stable in r²SCAN or might become so, and the hybrid hasn't tested any other charge. The valence-band top is the perfect cell's highest level, moved by r²SCAN's step from its k-point to the true top, and the gap of 2.3 eV is HSE06's by our DFT code.", "As the Fermi level rises through the gap, the defect's charge goes from 0 to −1. (0/−1) is shallow: no deeper state of its hole was found, and a hydrogen-like model with a calculated band mass of 0.94 free-electron masses binds it by roughly 0.064 eV. No positive state was found to be stable in the gap.", "Counting from the valence-band top, the study from r²SCAN's energies, in the same gap, has (0/−1) shallow, about 0.064 eV from the valence-band top by a hydrogen-like model.", "At a charge of −1, it has 6 S at 3.05 to 3.10 Å and 4 Ag at 3.55 Å, where La had 6 S at 2.89 to 2.92 Å and 4 Ag at 3.53 Å.", "In HSE06 some of the charge is in a band at a charge of 0, so that state is left out.", "Much of the conduction-band bottom lies on La, whose 4f levels r²SCAN misplaces, so the defect's levels are less sure than usual.", "These further numbers aren't settled. A state at a charge of 0 isn't counted, since some of the charge is in a band. If it is counted, then by HSE06's own states, at 0 and −1, (0/−1) lies 0.13 eV above the valence-band top. The energy of so spread a hole depends on the cell. At its one k-point, the perfect crystal's highest filled level lies 0.10 eV below the valence-band top, and the hole gains up to 0.10 eV by exchange with itself."], "on_the_method": {"known_error": "This sort of defect wasn't checked systematically, but donors' levels deeper than 0.1 eV were 0.3 eV from measured ones on average, and anion vacancies' 0.5 eV."}}, "run_times": {"this_property": ["Our DFT code, r²SCAN single point (14 atoms, 36 k-points): 9 s on 4 vCPUs (AMD EPYC 9R45).", "Our DFT code, HSE06 single point with band energies (14 atoms, 36 k-points, bands at 2 k-points): 2.4 min on 16 vCPUs (AMD EPYC).", "Our DFT code, r²SCAN single point with band energies (14 atoms, 60 k-points, bands at 4 k-points): 10 s on 4 vCPUs (AMD EPYC).", "Our DFT code, r²SCAN DFPT Γ-point phonons, permittivity and Born charges with their ground state (14 atoms, 60 k-points, further k-points of its own for the field's response): 69 s on 16 vCPUs (AMD EPYC).", "pydefect, finite-size charge corrections, 11 runs: 2 to 3 s each on 4 vCPUs (AMD EPYC), summing to 29 s.", "Its runs, timed or not, include those on the perfect crystal, and the semilocal search for the defect's structures."]}}